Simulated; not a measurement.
{"formula": "Ca2Pt7AlP3", "space_group": "I-4m2", "property": "Bader charges", "method": {"name": "r²SCAN, with Bader's analysis of the density", "program": "our DFT code", "known_error": "In our tests on over 100 crystals, our DFT code's and VASP's mean charges of an element differed by 0.01 e in the median, and by about 0.3 e at most, in perchlorates, where our DFT code's match a calculation with all the electrons."}, "notes": ["Sites are numbered by element in the order of the structure's list, and are given only where an element's atoms differ by 0.05 e or more.", "A Bader charge is not an oxidation state: in a salt it's usually smaller, and in an alloy it also counts how the atoms share the space.", "Our own script averages the atoms' charges, and gives any maximum of the density on a bond between two like atoms of a non-metal or metalloid to those atoms.", "Electrons between the atoms, as in an electride, count as an atom's unless the density has a maximum there.", "The values leave out spin–orbit coupling."], "structure": {"cell": {"a": 4.008, "c": 26.998}, "sites": [["Ca", "4e", 0, 0, 0.3339], ["Pt", "2a", 0, 0, 0], ["Pt", "4e", 0, 0, 0.2064], ["Pt", "4f", 0, 0.5, 0.0711], ["Pt", "4f", 0, 0.5, 0.5731], ["Al", "2b", 0, 0, 0.5], ["P", "2c", 0, 0.5, 0.25], ["P", "4e", 0, 0, 0.1219]], "relaxed_in": "r²SCAN", "starting_structure": "a calculated one from the Materials Project"}, "values": {"mean_charges_e": {"Ca": 1.44, "Pt": -0.66, "Al": 2.09, "P": -0.13}, "charges_of_unlike_sites_e": {"Pt1": -0.74, "Pt2": -0.77, "Pt3": -0.6, "Pt4": -0.56, "P1": -0.26, "P2": -0.06}, "mean_basin_volumes_Å3": {"Ca": 12.2, "Pt": 20.3, "Al": 5.8, "P": 14.9}}, "ground_state": {"method": "r²SCAN", "program": "our DFT code", "energy_above_hull_meV_per_atom": 0, "magnetic_order": "none"}, "run_times": {"this_property": ["Our DFT code, r²SCAN single point with Bader charges (13 atoms, 400 k-points): 51 s on 4 vCPUs (AMD EPYC)."]}}